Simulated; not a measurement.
{"formula": "Ca4Al6O12(SO4)", "space_group": "I-4", "property": "electric field gradients and quadrupole couplings", "method": {"name": "r²SCAN", "program": "dft", "known_error": "In our tests on 74 crystals, 83 quadrupole couplings of various elements lay typically 10% from the measured ones, and within 25% four times in five, though small ones can be far off."}, "notes": ["The gradients are for atoms at rest. Vzz is the tensor's principal value of largest size. A coupling is the size of eQVzz/h, for the isotope's tabulated quadrupole moment Q (Stone, IAEA, INDC(NDS)-0833, 2021). A site's number counts its element's sites in the structure's order.", "The remaining notes are on the crystal's structure and ground state.", "The gap in r²SCAN is typically 20 to 30% too narrow, by our tests."], "values": {"sites": {"Ca": {"Vzz_1e21_V_per_m2": 2.82, "asymmetry": 0.47, "isotope": "43Ca", "quadrupole_coupling_size_MHz": 2.78, "highest_NQR_line_MHz": 0.583}, "Al1": {"Vzz_1e21_V_per_m2": 1.34, "asymmetry": 0.0, "Vzz_axis": "along c", "isotope": "27Al", "quadrupole_coupling_size_MHz": 4.74, "highest_NQR_line_MHz": 1.42}, "Al2": {"Vzz_1e21_V_per_m2": 1.21, "asymmetry": 0.0, "Vzz_axis": "along c", "isotope": "27Al", "quadrupole_coupling_size_MHz": 4.29, "highest_NQR_line_MHz": 1.29}, "Al3": {"Vzz_1e21_V_per_m2": 1.53, "asymmetry": 0.07, "Vzz_axis": "at 50° to its shortest bond (to O)", "isotope": "27Al", "quadrupole_coupling_size_MHz": 5.41, "highest_NQR_line_MHz": 1.62}, "S": {"Vzz_1e21_V_per_m2": -0.172, "asymmetry": 0.0, "isotope": "33S", "quadrupole_coupling_size_MHz": 0.288, "highest_NQR_line_MHz": 0.144}, "O1": {"Vzz_1e21_V_per_m2": 13.4, "asymmetry": 0.07, "isotope": "17O", "quadrupole_coupling_size_MHz": 8.31, "highest_NQR_line_MHz": 2.49}, "O2": {"Vzz_1e21_V_per_m2": 2.14, "asymmetry": 0.36, "isotope": "17O", "quadrupole_coupling_size_MHz": 1.33, "highest_NQR_line_MHz": 0.388}, "O3": {"Vzz_1e21_V_per_m2": 2.57, "asymmetry": 0.73, "isotope": "17O", "quadrupole_coupling_size_MHz": 1.59, "highest_NQR_line_MHz": 0.44}, "O4": {"Vzz_1e21_V_per_m2": 2.29, "asymmetry": 0.67, "isotope": "17O", "quadrupole_coupling_size_MHz": 1.42, "highest_NQR_line_MHz": 0.396}}}, "structure": {"cell": {"a": 9.232, "c": 9.31}, "sites": [["Ca", "8g", 0.2032, 0.2689, 0.0317], ["Al", "2a", 0, 0, 0], ["Al", "2b", 0, 0, 0.5], ["Al", "8g", 0.0131, 0.2489, 0.7458], ["S", "2c", 0, 0.5, 0.25], ["O", "8g", 0.0156, 0.3697, 0.1585], ["O", "8g", 0.0283, 0.841, 0.9057], ["O", "8g", 0.0701, 0.1474, 0.5978], ["O", "8g", 0.1477, 0.663, 0.7008]], "relaxed_in": "r²SCAN", "starting_structure": "a calculated one from the Alexandria database"}, "ground_state": {"method": "r²SCAN", "program": "dft", "energy_above_hull_meV_per_atom": 18, "magnetic_order": "none"}, "notes_on_the_results": {"notes": ["By Löwdin's projections, Al1's p orbital along the axis of Vzz holds 0.38 electrons, and the two across it 0.43 each on average; Al2's p orbital along the axis of Vzz holds 0.38 electrons, and the two across it 0.41 each on average; Al3's p orbital along the axis of Vzz holds 0.38 electrons, and the two across it 0.42 each on average. These counts move charge from anions to cations, so they compare only between sites with like neighbours, and to about 0.03 electron. In our tests an imbalance of under 0.2 electron followed the gradient poorly.", "The remaining notes are on the crystal's structure and ground state.", "Another structure of this formula, one from the Materials Project in space group Aem2, lies 8 meV per atom below the crystal."]}, "run_times": {"this_property": ["r²SCAN single point with electric field gradients (27 atoms, 96 k-points): 8 s on 16 vCPUs (AMD EPYC).", "r²SCAN single point (27 atoms, 96 k-points): 14 s on 16 vCPUs (AMD EPYC).", "Together these used 5.9 vCPU-minutes."]}}